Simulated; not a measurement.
{"formula": "V5Cr5P6", "space_group": "Amm2", "property": "relaxed structure and formation energy", "method": {"name": "r²SCAN", "program": "dft", "known_error": "On magnetic metals in our tests, it missed measured formation enthalpies by 0.08 eV per atom and volumes by 2% on average. Its competing phases and elements may have used any of our builds. Put on one zero, their energies agreed within 0.13 meV per atom in nine of ten, but about one magnetic run in fifty ended in another state."}, "notes": ["A learned potential took the relaxation's first steps, and DFT finished it. No distortion of lower symmetry was looked for, except any that an order of spins or orbitals brings, so the crystal may be unstable against one.", "The hull is built from a list of measured and predicted phases of these elements, in the same method. Most of those were relaxed by a learned potential and then loosely by DFT, which in a few left the potential's cell as it was.", "In our tests the cohesive energies of 22 transition metals missed by 0.4 eV per atom on average, and a compound carries its elements' errors in proportion.", "The states at the Fermi level are averaged over about 0.1 eV.", "A label such as V1 counts that element's sites, in the structure's order.", "The formation energy is relative to bcc V, antiferromagnetic bcc Cr and black P (measured enthalpies usually start from red P or else from white P, which lies higher).", "Our list of phases has no other structure of this formula, so none was compared.", "r²SCAN puts the magnetic metals Cr, Fe and Co too low in energy beside many of their compounds, so one that has been made can seem unstable, most of all where that element is among its competing phases. In our tests, the formation energies of CoSb, Co₂P, Zr₂Co, HfCo₂, FeGe, FeSi and Cr₃Si lay about 0.1 to 0.2 eV per atom above measured ones, but those of Pt's alloys with Cr or Fe (CrPt₃, FePt, FePt₃ and Fe₃Pt) lay about as far below.", "r²SCAN can give a metal moments that are too large, or that the real one lacks, and can choose the wrong order."], "caution": "Some of these results are doubtful; see the notes after them.", "structure": {"cell": {"a": 4.796, "b": 11.786, "c": 6.801}, "sites": [["V", "2a", 0, 0, 0], ["V", "4d", 0, 0.127, 0.3831], ["V", "4e", 0.5, 0.1266, 0.1309], ["Cr", "2b", 0.5, 0, 0.511], ["Cr", "8f", 0.2509, 0.1662, 0.7546], ["P", "2a", 0, 0, 0.6445], ["P", "2b", 0.5, 0, 0.8678], ["P", "4d", 0, 0.1947, 0.0605], ["P", "4e", 0.5, 0.1947, 0.4512]], "relaxed_in": "r²SCAN", "before_relaxation": {"source": "a calculated one from the Alexandria database", "space_group": "Amm2", "cell": {"a": 4.732, "b": 11.796, "c": 6.831}, "sites": [["V", "2a", 0, 0, 0], ["V", "4d", 0, 0.1232, 0.3758], ["V", "4e", 0.5, 0.1233, 0.1248], ["Cr", "2b", 0.5, 0, 0.5058], ["Cr", "8f", 0.2504, 0.1679, 0.7522], ["P", "2a", 0, 0, 0.6436], ["P", "2b", 0.5, 0, 0.8544], ["P", "4d", 0, 0.1961, 0.0551], ["P", "4e", 0.5, 0.1927, 0.4475]]}}, "values": {"formation_energy_eV_per_atom": -0.59, "energy_above_hull_meV_per_atom": 94, "cohesive_energy_eV_per_atom": 4.41, "band_gap_eV": 0.0, "states_at_fermi_level_per_eV_per_atom": 0.63, "unenhanced_sommerfeld_coefficient_mJ_per_K2_per_mol_of_atoms": 1.48, "density_g_per_cm3": 6.05, "volume_Å3_per_atom": 12.01, "magnetic_order": "ferromagnetic", "kind_of_order_is_decided_in_this_method": false, "net_moment_μB_per_formula_unit": 9.77, "dimensions_of_bonding": 3, "is_polar": true, "nearest_neighbours_Å": {"V–P": 2.32, "Cr–P": 2.33, "Cr–Cr": 2.39}, "neighbours": {"V1": "5 P (2 at 2.33, 1 at 2.42 and 2 at 2.56 Å), 4 Cr at 2.84 Å and 6 V (4 at 2.96 and 2 at 3.00 Å)", "V2": "5 P at 2.32 to 2.57 Å, 6 Cr (2 at 2.84, 2 at 2.86 and 2 at 2.96 Å) and 4 V (2 at 2.95, 1 at 2.99 and 1 at 3.00 Å)", "V3": "5 P at 2.32 to 2.57 Å, 5 Cr (2 at 2.85, 2 at 2.86 and 1 at 2.98 Å) and 5 V (2 at 2.95, 2 at 2.96 and 1 at 2.98 Å)", "Cr1": "5 P (2 at 2.33, 1 at 2.43 and 2 at 2.56 Å), 4 Cr at 2.83 Å and 6 V (4 at 2.96 and 2 at 2.98 Å)", "Cr2": "3 Cr (1 at 2.39, 1 at 2.41 and 1 at 2.83 Å), 6 P (1 at 2.41, 2 at 2.42 and 3 at 2.43 Å) and 5 V (2 at 2.84, 1 at 2.85 and 2 at 2.86 Å) [CrP₆ octahedron, angles 71 to 98°]", "P1": "3 V (2 at 2.32 and 1 at 2.42 Å) and 6 Cr (4 at 2.42 and 2 at 2.56 Å)", "P2": "4 V (2 at 2.33 and 2 at 2.56 Å) and 5 Cr (4 at 2.42 and 1 at 2.43 Å)", "P3": "5 V (2 at 2.33, 1 at 2.42 and 2 at 2.57 Å) and 4 Cr at 2.43 Å", "P4": "4 V (1 at 2.32, 1 at 2.43 and 2 at 2.57 Å) and 5 Cr (1 at 2.33, 2 at 2.41 and 2 at 2.43 Å)"}, "lowest_mixture_of_other_formulas": [{"formula": "Cr2P", "space_group": "P-62m", "share_of_atoms": 0.469, "formation_energy_eV_per_atom": -0.406, "structure_is_from": "the Materials Project"}, {"formula": "V4P3", "space_group": "Cmcm", "share_of_atoms": 0.383, "formation_energy_eV_per_atom": -0.933, "structure_is_from": "the Materials Project"}, {"formula": "V12P7", "space_group": "P-6", "share_of_atoms": 0.148, "formation_energy_eV_per_atom": -0.916, "structure_is_from": "the Materials Project"}], "energy_above_that_mixture_meV_per_atom": 94}, "notes_on_the_results": {"notes": ["Through their 5 P, V1 and V2 each share faces with 4 Cr, edges with 4 V and 2 Cr, and corners with 8 V (V–P–V 80 to 140°) and 8 Cr. Through its 5 P, V3 shares faces with 4 Cr, edges with 6 V, and corners with 5 V (V–P–V 80 to 140°) and 11 Cr. Through its 5 P, Cr1 shares faces with 4 Cr, edges with 6 V, and corners with 6 V and 10 Cr (Cr–P–Cr 125 to 140°). Through its 6 P, Cr2 shares faces with 5 V and 3 Cr, edges with 3 Cr, and corners with 10 V and 8 Cr (Cr–P–Cr 125 to 144°).", "The magnetic order is undecided, since the lowest states are too close to rank with confidence."]}, "run_times": {"relaxation_and_ground_state": ["The learned potential PET-OMat, first guess at the structure, which DFT may not use (16 atoms): 8 s on 4 vCPUs (Intel Xeon).", "r²SCAN single point, 5 runs (16 atoms): from 21 s (150 k-points, light settings) to 62 s (150 k-points, spin-polarised, light settings) on 4 vCPUs (Intel Xeon), summing to 3.6 min.", "r²SCAN single point, 21 runs (spin-polarised): from 11 s (16 atoms, 192 k-points, light settings) to 2.4 min (32 atoms, 90 k-points, light settings) on 16 vCPUs, summing to 15 min.", "r²SCAN relaxation, 4 runs (16 atoms, 192 k-points, spin-polarised): from 35 s (6 steps) to 76 s (12 steps) on 16 vCPUs (Intel Xeon), summing to 3.8 min.", "r²SCAN single point with band energies (16 atoms, 480 k-points, bands at 211 k-points, spin-polarised): 48 s on 16 vCPUs (AMD EPYC).", "Together these used 5.4 vCPU-hours."]}}